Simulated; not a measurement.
{"material": "amorphous Sb₂₇Ge₈Se₅₇Te₈", "nominal_atomic_percent": {"Ge": 8.0, "Sb": 27.0, "Se": 57.0, "Te": 8.0}, "how_its_cells_were_made": "A learned potential (a NEP) cooled 6 melts of about 100 atoms (starting temperature 1200 K) at 0.7 K/ps, under 0.3 GPa, and another, PET-MAD, annealed them. VASP, in r²SCAN+rVV10 without spin, then relaxed each glass's atoms and volume at 0 K. The melts were cooled under a load, which was chosen to bring six trial glasses near their measured densities. So fast a quench leaves more disorder than a real glass has, and the composition may really crystallise or unmix.", "cell": "Number 1 of 6. One cell's values scatter about the glass's.", "atoms_in_the_cell": {"Ge": 8, "Sb": 26, "Se": 56, "Te": 8}, "structure": {"method": "A learned potential's quench, last relaxed in r²SCAN+rVV10 by our DFT code.", "cubic_cell_side_angstrom": 14.571, "positions_angstrom": {"Ge": [[6.69, 1.05, 4.05], [0.37, 8.72, 7.47], [3.93, 8.13, 11.49], [13.85, 3.82, 12.92], [4.07, 11.71, 2.28], [10.44, 9.73, 9.35], [3.32, 14.02, 4.78], [5.91, 4.46, 2.4]], "Sb": [[2.96, 3.95, 14.06], [10.19, 7.9, 1.73], [8.0, 11.55, 7.74], [9.78, 5.75, 9.5], [5.34, 2.35, 8.97], [1.89, 10.43, 4.73], [2.01, 0.79, 7.92], [7.77, 4.42, 6.9], [0.41, 1.04, 14.41], [9.84, 8.09, 5.56], [2.79, 11.27, 9.53], [10.86, 14.28, 7.61], [13.18, 5.51, 1.46], [12.47, 10.89, 14.33], [2.66, 5.12, 3.99], [10.03, 13.63, 3.03], [3.51, 5.94, 8.94], [11.61, 6.63, 12.52], [7.75, 10.52, 3.17], [1.34, 11.66, 14.41], [6.7, 3.8, 13.04], [13.55, 6.82, 4.97], [10.58, 13.34, 11.55], [5.99, 9.76, 14.27], [10.18, 2.52, 4.75], [13.65, 11.93, 9.11]], "Se": [[4.51, 10.66, 4.35], [11.81, 0.62, 4.08], [5.7, 13.58, 4.83], [9.08, 6.44, 11.89], [10.79, 2.37, 7.35], [11.8, 11.02, 10.93], [3.9, 5.58, 1.62], [1.01, 13.01, 10.44], [2.64, 9.01, 6.74], [8.07, 6.87, 7.99], [11.63, 7.71, 9.34], [0.05, 9.89, 13.12], [13.99, 11.86, 1.64], [9.93, 6.16, 3.66], [0.11, 6.36, 7.29], [2.92, 1.61, 5.62], [14.11, 0.61, 6.94], [8.43, 1.09, 2.39], [8.56, 1.96, 12.7], [12.73, 2.37, 14.41], [6.05, 12.26, 1.22], [12.21, 0.02, 9.9], [2.86, 9.99, 1.14], [1.93, 12.68, 6.21], [8.0, 1.54, 5.94], [7.65, 4.52, 0.86], [4.14, 3.98, 10.59], [10.94, 5.26, 0.1], [9.46, 11.43, 0.84], [8.69, 13.8, 8.96], [2.01, 6.82, 11.0], [6.92, 8.42, 1.71], [1.07, 2.36, 12.21], [3.58, 10.48, 11.89], [4.97, 2.38, 3.1], [12.48, 4.53, 11.14], [0.13, 5.83, 13.93], [8.18, 9.92, 9.91], [12.86, 8.04, 1.88], [13.62, 9.72, 5.85], [4.89, 2.16, 13.95], [1.72, 2.68, 1.39], [5.22, 4.18, 7.01], [1.52, 3.31, 8.49], [7.43, 8.97, 5.5], [12.43, 13.37, 13.43], [5.14, 7.28, 13.31], [8.84, 12.78, 5.09], [1.07, 7.09, 3.36], [10.4, 9.82, 3.58], [10.49, 10.83, 7.24], [0.12, 9.51, 9.68], [6.68, 5.86, 4.16], [2.6, 13.6, 2.54], [4.62, 13.15, 9.1], [5.18, 7.88, 9.49]], "Te": [[13.62, 3.82, 4.72], [7.63, 14.55, 14.02], [4.49, 6.98, 5.02], [6.72, 12.88, 12.06], [13.7, 3.11, 7.42], [8.03, 3.06, 9.46], [8.67, 10.54, 13.14], [4.58, 0.07, 11.21]]}}, "density": {"method": "The volume that VASP's r²SCAN+rVV10 gave after the learned potential's quench.", "known_error": "It was about 4% under the measured density in 32 chalcogenide glasses and films.", "g_per_cm3": 4.93}, "thermal_conductivity": {"method": "Calculated by the harmonic theory of Allen and Feldman, in r²SCAN+rVV10 without spin, by our plane-wave PAW DFT code. That relaxed the cell's atoms again at its volume, to 0.003 eV/Å, and found its force constants by perturbation theory, at 300 eV and Γ. They were interpolated to 4×4×4 wavevectors, with the long-ranged forces of the Born charges. A mode's diffusivity sums its couplings to the others by the heat flux, and we gave that sum's delta function a Gaussian's standard deviation of 0.34 meV, which is four spacings of the lower half of the modes. The modes have Bose–Einstein statistics, and the structure is frozen at every temperature. Anharmonicity, the long free paths of sound waves, any electrons' heat and a film's interfaces are left out.", "known_error": "It usually reads low, and it failed its check on changes. For about 35 chalcogenide glasses and films at room temperature, it gave a median of about 0.75 of the measured value, and 0.6 to 1.15 for eight in ten. Most bulk selenides read about 0.7, as did Ge₂Sb₂Te₅, the best-measured film, while one laboratory's films and two Te-rich glasses mostly read high. It followed the changes among bulk Ge–Ga–Se glasses, but among like tellurides it did worse than assuming none. Other temperatures are unchecked, and many such glasses soften or crystallise below 600 K.", "at_300_k_w_per_m_k": 0.142, "along_x_y_and_z_at_300_k_w_per_m_k": [0.148, 0.141, 0.138], "by_temperature_w_per_m_k": {"100 K": 0.129, "150 K": 0.137, "200 K": 0.14, "250 K": 0.141, "300 K": 0.142, "400 K": 0.143, "500 K": 0.144, "600 K": 0.144}}, "dielectric_response": {"method": "Perturbation theory in r²SCAN+rVV10 by our DFT code, on one shifted k-point, with the ions' part from the harmonic modes at Γ. One soft mode can dominate that part in a cell.", "known_error": "These weren't checked against measurements, and defect levels in a quenched cell's gap can inflate them. In 99 chalcogenide cells the electronic constant was a median 6% above that of a method in VASP, and the static one 9%. In this cell, the program warned that the k-points may be too few for this response.", "electronic_dielectric_constant": 9.91, "static_dielectric_constant": 21.7, "mean_born_charges_e": {"Ge": 2.55, "Sb": 3.1, "Se": -1.81, "Te": 0.02}}, "run_times": ["r²SCAN+rVV10 relaxation, perturbation theory with a field and Allen–Feldman sums in our DFT code (98 atoms): 1,023 s on 16 vCPUs (AMD EPYC)."]}